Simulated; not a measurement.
{"series": "The I2 stacking fault on (0 0 0 1) in hcp Ru with a guest on a twelfth of the sites of Ru", "what_changes": "the guest", "about": "These values are gathered from the members' own records, and the series may have further members that aren't given here. A pair of members is compared in the methods that have both. The methods disagree on it if two put it in opposite orders, each by more than any stated margin, and it's otherwise too close to tell if one is within that margin. Signs are counted likewise. A percentage is null where the mean size is within the margin. Agreement between methods doesn't show that they're right.", "quantities": [{"quantity": "the fault's energy, in mJ/m²", "methods_and_checks": ["r²SCAN relaxed a member in the DFT code, with plane waves and PAW, and any other functional is a single point on that structure, scaled to its own volume but for HSE06 and TASK. The changes from the pure host missed their check against six measured alloys, of Cu, Ag, Ni and Ge. All fell, as measured, but five fell too far, and the median error was 91% (19 mJ/m²). In Cu that can take the energy below zero, where the measured ones stay positive. The one semiconductor was GeSi, whose measured change is within its own error. Real alloys needn't be random."], "members": [{"member": "none", "r2SCAN": 663.0, "PBEsol": 651.0, "RPBE": 582.0}, {"member": "Al", "note": "Its 3 quasirandom cells span 19.0 mJ/m².", "r2SCAN": 450.0, "PBEsol": 439.0, "RPBE": 392.0}, {"member": "Ti", "note": "Its 3 quasirandom cells span 11.3 mJ/m².", "r2SCAN": 508.0, "PBEsol": 506.0, "RPBE": 447.0}, {"member": "Mo", "note": "Its 3 quasirandom cells span 0.6 mJ/m².", "r2SCAN": 629.0, "PBEsol": 621.0, "RPBE": 556.0}, {"member": "Ta", "note": "Its 3 quasirandom cells span 6.9 mJ/m².", "r2SCAN": 519.0, "PBEsol": 514.0, "RPBE": 457.0}, {"member": "W", "note": "Its 3 quasirandom cells span 0.6 mJ/m².", "r2SCAN": 614.0, "PBEsol": 605.0, "RPBE": 542.0}, {"member": "Pt", "note": "Its 3 quasirandom cells span 5.9 mJ/m².", "r2SCAN": 509.0, "PBEsol": 511.0, "RPBE": 447.0}], "agreement": {"margin": 3.0, "all methods": {"on_each_member's_sign": {"agree": 7, "disagree": 0}, "on_each_pair's_order": {"agree": 19, "disagree": 0, "too_close_to_tell": 2}}, "PBEsol against r2SCAN": {"on_each_member's_sign": {"agree": 7, "disagree": 0}, "on_each_pair's_order": {"agree": 19, "disagree": 0, "too_close_to_tell": 2}, "mean_difference": -6.43, "mean_absolute_difference_as_percent_of_the_mean_size": 1.3, "mean_absolute_difference_in_changes_between_members_as_percent_of_their_mean_size": 6.5}, "RPBE against r2SCAN": {"on_each_member's_sign": {"agree": 7, "disagree": 0}, "on_each_pair's_order": {"agree": 20, "disagree": 0, "too_close_to_tell": 1}, "mean_difference": -67.0, "mean_absolute_difference_as_percent_of_the_mean_size": 12.1, "mean_absolute_difference_in_changes_between_members_as_percent_of_their_mean_size": 10.4}}}]}